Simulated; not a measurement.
{"formula": "Mg5Zn12Al2", "space_group": "C2/m", "property": "electric field gradients and quadrupole couplings", "method": {"name": "r²SCAN", "program": "dft", "known_error": "In our tests on 74 crystals, 83 quadrupole couplings of various elements lay typically 10% from the measured ones, and within 25% four times in five, though small ones can be far off."}, "notes": ["The gradients are for atoms at rest. Vzz is the tensor's principal value of largest size. A coupling is the size of eQVzz/h, for the isotope's tabulated quadrupole moment Q (Stone, IAEA, INDC(NDS)-0833, 2021). A site's number counts its element's sites in the structure's order."], "caution": "Some of these results are doubtful; see the notes after them.", "values": {"sites": {"Mg1": {"Vzz_1e21_V_per_m2": 1.06, "asymmetry": 0.85, "isotope": "25Mg", "quadrupole_coupling_size_MHz": 5.1, "highest_NQR_line_MHz": 1.38}, "Mg2": {"Vzz_1e21_V_per_m2": -0.41, "asymmetry": 0.74, "isotope": "25Mg", "quadrupole_coupling_size_MHz": 1.96, "highest_NQR_line_MHz": 0.543}, "Mg3": {"Vzz_1e21_V_per_m2": -1.13, "asymmetry": 0.62, "isotope": "25Mg", "quadrupole_coupling_size_MHz": 5.45, "highest_NQR_line_MHz": 1.53}, "Zn1": {"Vzz_1e21_V_per_m2": 2.35, "asymmetry": 0.19, "isotope": "67Zn", "quadrupole_coupling_size_MHz": 6.92, "highest_NQR_line_MHz": 2.06}, "Zn2": {"Vzz_1e21_V_per_m2": 1.71, "asymmetry": 0.29, "isotope": "67Zn", "quadrupole_coupling_size_MHz": 5.05, "highest_NQR_line_MHz": 1.49}, "Zn3": {"Vzz_1e21_V_per_m2": 3.01, "asymmetry": 0.56, "isotope": "67Zn", "quadrupole_coupling_size_MHz": 8.89, "highest_NQR_line_MHz": 2.53}, "Zn4": {"Vzz_1e21_V_per_m2": -3.54, "asymmetry": 0.97, "isotope": "67Zn", "quadrupole_coupling_size_MHz": 10.4, "highest_NQR_line_MHz": 2.77}, "Al": {"Vzz_1e21_V_per_m2": -0.58, "asymmetry": 0.57, "Vzz_axis": "at 35° to its shortest bond (to Zn)", "isotope": "27Al", "quadrupole_coupling_size_MHz": 2.06, "highest_NQR_line_MHz": 0.585}}}, "structure": {"cell": {"a": 15.436, "b": 6.548, "c": 6.295, "beta": 92.38}, "sites": [["Mg", "2a", 0, 0, 0], ["Mg", "4i", 0.2461, 0, 0.9368], ["Mg", "4i", 0.2951, 0, 0.4552], ["Zn", "4i", 0.1215, 0, 0.6], ["Zn", "4i", 0.4542, 0, 0.8175], ["Zn", "8j", 0.1114, 0.3046, 0.853], ["Zn", "8j", 0.1421, 0.1922, 0.2488], ["Al", "4h", 0, 0.2702, 0.5]], "relaxed_in": "r²SCAN", "starting_structure": "a calculated one from the Alexandria database"}, "ground_state": {"method": "r²SCAN", "program": "dft", "energy_above_hull_meV_per_atom": 108, "magnetic_order": "none"}, "notes_on_the_results": {"notes": ["By Löwdin's projections, Al's p orbital along the axis of Vzz holds 1.17 electrons, and the two across it 1.03 each on average. These counts move charge from anions to cations, so they compare only between sites with like neighbours, and to about 0.03 electron. In our tests an imbalance of under 0.2 electron followed the gradient poorly.", "At Mg1, Mg2, Mg3, Zn1, Zn2, Zn3 and Zn4, a coarser mesh of k-points may change the gradient by up to a quarter, or by 0.04 × 10²¹ V/m² where it is small.", "Where the asymmetry is near 1, Vzz's sign and axis say little."]}, "run_times": {"this_property": ["r²SCAN single point with electric field gradients, 2 runs (19 atoms): 40 s (320 k-points) and 87 s (600 k-points) on 16 vCPUs (Intel Xeon).", "r²SCAN single point (19 atoms, 320 k-points): 49 s on 16 vCPUs (Intel Xeon).", "Together these used 47 vCPU-minutes."]}}